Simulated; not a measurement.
{"formula": "CdSe", "space_group": "P6_3mc", "property": "relaxed structure and ground state", "method": {"name": "PBE0", "program": "dft", "in_general": "The crystal is relaxed with density functional theory in a plane-wave PAW code, using PBE0, a hybrid functional with a quarter of exact exchange, with spin. DFT starts from a learned potential's guess (PET-MAD or PET-OMat) where that lies near the starting structure, and from the starting structure too where the guess goes far. A few collinear magnetic orders are tried wherever a moment survives, and the relaxation keeps the starting symmetry unless such an order lowers it. All this is at 0 K, for perfectly ordered crystals, without zero-point energy, spin–orbit coupling, a Hubbard U or long-range dispersion forces. Here r²SCAN relaxes each crystal first and searches its magnetic orders. PBE0 then relaxes it again on a coarser k-mesh, and its energy is corrected to the usual mesh by the change that r²SCAN shows between the two. In HSE06, where we tested it, that leaves an error of about 2 meV per atom in an insulator, and up to 20 in a metal. Where both functionals give a crystal no moments and a gap of over 0.15 eV, and r²SCAN shows that the coarser mesh displaces its structure, that is corrected in the same way.", "caveats": ["PBE0 is meant for wide gaps. In our tests, those that it put under 5 eV were 0.5 eV too wide on average, though ZnO's and AgCl's were a little too narrow."]}, "values": {"volume_Å3_per_atom": 28.98, "density_g_per_cm3": 5.48, "formation_energy_eV_per_atom": -0.77, "band_gap_eV": 2.13, "least_direct_gap_eV": 2.13, "magnetic_order": "none"}, "structure": {"cell": {"a": 4.347, "c": 7.082}, "sites": [["Cd", "2b", "1/3", "2/3", 0], ["Se", "2b", "1/3", "2/3", 0.3761]], "relaxed_in": "PBE0", "starting_structure": "a measured one from the Crystallography Open Database", "before_relaxation": {"space_group": "P6_3mc", "cell": {"a": 4.299, "c": 7.01}, "sites": [["Cd", "2b", "1/3", "2/3", 0], ["Se", "2b", "1/3", "2/3", 0.3768]]}}, "measured": ["Measured at an unlisted temperature: a = 4.299 Å and c = 7.010 Å (Freeman et al., Acta Crystallographica A, 1977; COD 9016056). The relaxed volume is 3.3% larger. In the measured cell, the relaxed fractional coordinates put every atom within 0.01 Å of its measured place."], "notes_on_the_results": {"notes": ["Relaxed CdSe: space group P6_3mc, 4 atoms in the primitive cell, 28.98 Å³ per atom, 5.48 g/cm³", "Neighbours: Cd has 4 Se at 2.66 Å [CdSe₄ tetrahedron]. Se has 4 Cd at 2.66 Å.", "Formation energy: −0.770 eV per atom, from hcp Cd (space group P6_3/mmc) and trigonal Se (space group P3_121).", "Magnetism: no moments.", "r²SCAN had relaxed the crystal to 28.88 Å³ per atom.", "Band gap (PBE0): 2.13 eV, direct, at Γ. On this structure r²SCAN's gap is 1.10 eV, and direct. PBE0 is meant for wide gaps. In our tests, those that it put under 5 eV were 0.5 eV too wide on average, though ZnO's and AgCl's were a little too narrow."]}, "run_times": {"this_calculation": ["r²SCAN single point, 4 runs (4 atoms): from 3 s (75 k-points) to 11 s (108 k-points, spin-polarised) on 4 vCPUs (Intel Xeon), summing to 27 s.", "r²SCAN relaxation (4 atoms, 108 k-points, 3 steps): 9 s on 4 vCPUs (Intel Xeon).", "PBE0 relaxation (4 atoms, 75 k-points, 3 steps): 31 s on 16 vCPUs (Intel Xeon).", "r²SCAN single point with band energies, 2 runs (4 atoms, 108 k-points): 7 s (bands at 64 k-points) and 10 s (bands at 3 k-points) on 4 vCPUs (Intel Xeon).", "PBE0 single point (4 atoms, 144 k-points): 11 s on 16 vCPUs (Intel Xeon).", "Together these used 15 vCPU-minutes."]}}